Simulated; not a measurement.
{"formula": "RbBaMnO4", "space_group": "Pnma", "property": "band gap and magnetic moments under pressure", "method": {"name": "r²SCAN+U (U = 1.7 eV on Mn), from cells of slightly less and more volume with the shape and atoms relaxed, at 0 K", "program": "dft", "known_error": "In our tests of r²SCAN on nine mostly stiff crystals without moments, the gap's dE/d ln V was on average 1.0 eV from the measured one and its dE/dP 7 meV per GPa, though a soft crystal's error per GPa can be many times that, and those tests say nothing of a magnet's slopes."}, "notes": ["The remaining notes are on the crystal's structure and ground state.", "In our tests on oxides, the gap in r²SCAN with a U missed measured ones by 0.5 eV on average, and was about as often too wide as too narrow.", "r²SCAN+U can choose the wrong magnetic order, or give one to a crystal that really has none."], "caution": "Some of these results are doubtful; see the notes after them.", "values": {"gap_slope_with_pressure_meV_per_GPa": 10.1, "gap_slope_with_log_volume_eV": -0.55, "least_direct_gap_slope_with_log_volume_eV": -0.61, "log_moment_slope_with_log_volume": 0.1, "hydrostatic_bulk_modulus_GPa": 54.1}, "structure": {"cell": {"a": 7.905, "b": 5.876, "c": 10.315}, "sites": [["Rb", "4c", 0.1547, 0.25, 0.0852], ["Ba", "4c", 0.4939, 0.25, 0.8075], ["Mn", "4c", 0.2303, 0.25, 0.4165], ["O", "4c", 0.0171, 0.25, 0.4204], ["O", "4c", 0.303, 0.25, 0.5714], ["O", "8d", 0.2039, 0.5122, 0.8392]], "relaxed_in": "r²SCAN+U (U = 1.7 eV on Mn)", "starting_structure": "a calculated one from the Materials Project"}, "ground_state": {"method": "r²SCAN+U", "program": "dft", "energy_above_hull_meV_per_atom": 0, "band_gap_eV": 2.09, "magnetic_order": "ferromagnetic", "kind_of_order_is_decided_in_this_method": false}, "notes_on_the_results": {"notes": ["With 2% less and more volume (steps of 0.02 in ln V), and the shape and atoms relaxed, in the same magnetic order, the pressure changes by +1.14 and −1.02 GPa, which is a bulk modulus of 54.1 GPa. Each 1% of volume changes a by 0.30%, b by 0.34% and c by 0.36%.", "The r²SCAN+U gap changes by +11 meV when squeezed and by −11 meV when stretched, so dE/d ln V is −0.55 eV and dE/dP is 10.1 meV per GPa.", "The least direct gap changes by +13 meV when squeezed and by −12 meV when stretched, so its dE/d ln V is −0.61 eV and its dE/dP is 11.3 meV per GPa.", "The integral of the spin density's size, which is 0.33 μB per atom, changes by −0.20% when squeezed and by +0.20% when stretched, so d ln m/d ln V is 0.10. The net moment doesn't change.", "A slope of under 1 eV in the volume is within the method's error, so even its sign is unsure.", "The remaining notes are on the crystal's structure and ground state.", "The magnetic order is undecided, since the lowest states are too close to rank with confidence.", "The gap depends on the order: in r²SCAN+U and on the same k-points, another state, with opposed spins and no net moment, has a gap that is 0.11 eV wider."]}, "run_times": {"this_property": ["r²SCAN+U relaxation in a fixed cell, 6 runs (28 atoms, 90 k-points, spin-polarised): from 34 s (1 step) to 69 s (5 steps) on 16 vCPUs (AMD EPYC), summing to 5.6 min.", "r²SCAN+U single point with band energies, 3 runs (28 atoms, 90 k-points, spin-polarised): from 42 s (bands at 53 k-points) to 43 s (bands at 54 k-points) on 16 vCPUs (AMD EPYC), summing to 2.1 min.", "Together these used 2.1 vCPU-hours."]}}